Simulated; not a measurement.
{"formula": "SrLa4In5", "space_group": "P4/mmm", "property": "plasma frequency and Fermi velocity", "method": {"name": "r²SCAN", "program": "The DFT code and BoltzTraP2 26.3.1", "known_error": "In our tests on 28 metals, its plasma frequencies missed the measured ones by 13% in the median and were mostly too high, most of all in the magnets Fe and FeSn, at 1.7 and 2.6 times the measured."}, "notes": ["BoltzTraP2 interpolated the bands from 180 irreducible k-points. The sums over the Fermi surface are at 300 K, without spin–orbit coupling. The plasma frequency is Drude's, unscreened. All electrons are taken to have one mean free path λ, which isn't calculated. Correlations that make electrons heavier are left out."], "structure": {"cell": {"a": 3.981, "c": 19.869}, "sites": [["Sr", "1a", 0, 0, 0], ["La", "2g", 0, 0, 0.2015], ["La", "2g", 0, 0, 0.4012], ["In", "1d", 0.5, 0.5, 0.5], ["In", "2h", 0.5, 0.5, 0.1059], ["In", "2h", 0.5, 0.5, 0.3033]], "relaxed_in": "r²SCAN", "starting_structure": "a calculated one from the Alexandria database"}, "values": {"plasma_frequency_eV": 3.15, "rms_fermi_velocity_1e5_m_per_s": 5.0, "resistivity_times_mean_free_path_1e-16_ohm_m2": 29.6, "lowest_plasma_frequency_eV": 2.58, "highest_plasma_frequency_eV": 3.4, "resistivity_times_mean_free_path_along_best_axis_1e-16_ohm_m2": 24.0, "resistivity_times_mean_free_path_along_worst_axis_1e-16_ohm_m2": 56.0}, "ground_state": {"method": "r²SCAN", "program": "dft", "energy_above_hull_meV_per_atom": 26, "magnetic_order": "none"}, "notes_on_the_results": {"notes": ["The plasma frequency is 3.40 eV in the ab plane and 2.58 along c, with a root mean square of 3.15. On their own k-mesh, these sums have 0.48 states per eV and atom at the Fermi level.", "The resistivity times λ is 24.0 × 10⁻¹⁶ Ω m² in the ab plane and 56.0 along c, with a harmonic mean of 29.6."]}, "run_times": {"this_property": ["r²SCAN single point with band energies (10 atoms, 144 k-points, bands at 40 k-points): 28 s on 4 vCPUs (AMD EPYC).", "r²SCAN single point with band energies, 4 runs (10 atoms, 144 k-points): from 13 s (bands at 84 k-points) to 27 s (bands at 320 k-points) on 16 vCPUs (AMD EPYC), summing to 84 s.", "BoltzTraP2, band interpolation and Boltzmann transport, 3 runs (10 atoms, 10 bands): from 5 s (40 irreducible k-points) to 9 s (180 irreducible k-points) on 4 vCPUs (AMD EPYC), summing to 20 s.", "Together these used 26 vCPU-minutes."]}}